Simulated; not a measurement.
{"material": "Hf0.5Zr0.5O2 with Ti on 9.38% of the cation sites, stress-free", "series": ["Hf0.5Zr0.5O2 with 3 X on cation sites, in a cell of 32 formula units, stress-free: the element X changes", "Hf0.5Zr0.5O2 with n Ti on cation sites, in a cell of 32 formula units, stress-free: the number n changes", "Fluorite oxides with 3 Ti on cation sites, in a cell of 32 formula units, stress-free: the host changes"], "method": "Plane-wave PAW DFT in our DFT code, with static nuclei, in a neutral periodic cell of 32 formula units, Zr15Hf14Ti3O64. Structures were searched with the learned potential PET-MAD, which also proposed the steps, and relaxed on r²SCAN+rVV10's forces at the k-point (¼, ¼, ¼). Values in r²SCAN, PBEsol and LDA are each relaxed again in that functional, on its own lattice, and HSE06's are single points on the r²SCAN+rVV10 structures. Energies, gaps and charges are taken on four k-points that include Γ, after a search for lower electronic states, which also tries spin in the main method, and in the others if the gap is narrow. A gap is between the last filled and the first empty level there, a defect's included. The smooth cutoff is centred at 570 eV, or 510 eV in HSE06. The cell's edges are free and its angles held. The polar phase's long axis is a, its polar and spacer layers alternate along b, and its polar axis is c. Space groups are those of the pure oxides. The starting state was tested for a plateau by relaxing its atoms further, towards 0.001 eV/Å, and then its cell if they moved, and any fall of over 0.5 meV per formula unit was kept. The reversed states and any minimum on a route weren't tested so. The cations are in one fixed quasi-random arrangement. Coordinations are Hoppe's effective ones, with their weighted bond lengths. The dopants' and vacancies' sites aren't searched again in the reversed state, so it can differ in energy. Uniform reversal is a climbing elastic band on which the rows of anions along c are held in step, as is the ions' net shift along a and b. The atoms are otherwise free. A barrier is its top over the starting state. That top wasn't tested for a second unstable direction, so a lower way may lie beside it. The polarisation is half the charge that a reversal moves along c, by Berry phases. Those phases, and the images' and the reversed state's energies, are at (¼, ¼, ¼). The steepest slope is the field along c at which the band's own path would run downhill throughout. Nothing is relaxed in a field, so it only estimates the intrinsic coercive field. Real films switch by nuclei and moving walls, at lower fields. The free path holds no atoms, and its barrier depends on the cell's size. It was searched with PET-MAD, on which its way between the saddles rests. The other methods have only the saddle that is highest in the main one.", "known_errors": ["The checks against measurements give mean differences, for r²SCAN+rVV10 unless another method is named. Our marks were set beforehand. A value's is in brackets, and changes between compositions or stresses have to be within 50% of their size, with 80% going the right way.", "The polarisation by the tetragonal route, against spontaneous ones inferred from Y-doped HfO2 films: 12% off on 3 values (mark 20%). This met our marks.", "That polarisation, against √3 times the remanent one of (111) HfO2 films with Ce, Y or Zr: 2.1 times as large on 5 values (mark 20%); the changes are 46% off; 2 of 2 go the right way. This missed our marks. A remanent value counts only the part of a film that is polar and switches.", "The steepest slope of a uniform reversal's energy against its polarisation, on the route where it's least, against the coercive fields along c of (111) HfO2 films with Ce, Y or Zr: 7.7 times as large on 5 values (mark 50%). This missed our marks. Films switch by nuclei and moving walls.", "Barriers have no measured values. Other dopants weren't checked, nor the effects of vacancies or strain.", "VASP's r²SCAN+rVV10 differs by 4% on 22 barriers (of 74 meV per formula unit on average).", "In undoped crystals, on 24 barriers (of 106 meV per formula unit on average), the differences from the RPA are 5% for r²SCAN+rVV10, 7% for r²SCAN, 5% for PBEsol, 9% for LDA and 12% for HSE06.", "The free path is searched twice, the second time harder, and the lower sound one is kept. ", "Our DFT code warns that the Berry phases' mesh is coarse, but 2×2×4 k-points changed 15 polarisations by 0.3% at most.", "Another quasi-random arrangement of the dopants changed 48 uniform barriers by 11% on average, and 37 meV per formula unit at most."], "doubts": ["Some of these results are doubtful; see the notes after them."], "starting_state": {"r²SCAN+rVV10": {"a_b_c_A": [5.251, 5.009, 5.046], "volume_per_cation_site_A3": 33.18, "by_element": {"Ti": {"coordination": 5.6, "bond_A": 1.99, "bader_charge_e": 2.36}, "Hf": {"coordination": 6.7, "bond_A": 2.127, "bader_charge_e": 2.73}, "Zr": {"coordination": 6.7, "bond_A": 2.141, "bader_charge_e": 2.69}, "O": {"coordination": 3.3, "bond_A": 2.117, "bader_charge_e": -1.34}}, "mean_anion_shifts_from_fluorite_A": {"tetragonal_along_a": 0.37, "polar_along_c": 0.268, "antipolar_along_c": 0.277}}, "gap_eV": {"r²SCAN+rVV10": 3.42, "HSE06": 4.7}}, "uniform_reversal": {"by the tetragonal structure": {"motion": "The threefold oxygens go back through their fluorite sites, and the same layers end polar.", "barrier_meV_per_formula_unit": {"r²SCAN+rVV10": 54.1, "r²SCAN": 51.5, "PBEsol": 54.7, "LDA": 53.0, "HSE06": 48.1}, "polarisation_uC_per_cm2": {"r²SCAN+rVV10": 51.7, "r²SCAN": 47.8, "PBEsol": 52.6, "LDA": 56.9}, "steepest_slope_as_a_field_there_and_back_MV_per_cm": {"r²SCAN+rVV10": [9.4, 14.4], "r²SCAN": [8.9, 13.3], "PBEsol": [10.9, 14.5], "LDA": [10.5, 14.5]}, "reversed_state's_energy_meV_per_formula_unit": {"r²SCAN+rVV10": 4.9, "r²SCAN": 6.5, "PBEsol": 4.1, "LDA": 3.3}, "r²SCAN+rVV10": {"tetragonal_minimum": "yes", "anions'_mean_travel_against_the_cations_A": 0.548, "effective_charge_of_an_anion_over_that_travel_e": -1.95, "images": {"charge_switched_uC_per_cm2": [0.0, 8.0, 15.8, 23.6, 31.3, 41.1, 50.3, 59.8, 68.6, 75.7, 87.0, 95.5, 103.5], "energy_meV_per_formula_unit": [0.0, 6.5, 20.8, 33.3, 36.9, 32.9, 28.6, 36.4, 49.2, 54.1, 40.2, 15.9, 4.9], "largest_force_left_eV_per_A": 0.03}}, "top": {"r²SCAN+rVV10": {"a_b_c_A": [5.242, 5.049, 5.054], "volume_per_cation_site_A3": 33.44, "by_element": {"Ti": {"coordination": 4.3, "bond_A": 1.901, "bader_charge_e": 2.33}, "Hf": {"coordination": 6.2, "bond_A": 2.114, "bader_charge_e": 2.73}, "Zr": {"coordination": 6.3, "bond_A": 2.13, "bader_charge_e": 2.7}, "O": {"coordination": 3.0, "bond_A": 2.098, "bader_charge_e": -1.34}}, "mean_anion_shifts_from_fluorite_A": {"tetragonal_along_a": 0.339, "polar_along_c": -0.129, "antipolar_along_c": -0.094}}, "gap_eV": {"r²SCAN+rVV10": 3.6, "HSE06": 4.88}}}, "with the layers changing roles": {"motion": "The spacer layers turn polar as the polar ones turn into spacers. Halfway is the Pbcn structure, or the tetragonal one where the antipolar shift vanishes.", "barrier_meV_per_formula_unit": {"r²SCAN+rVV10": 63.2, "r²SCAN": 37.2, "PBEsol": 65.2, "LDA": 111.5}, "HSE06_along_the_band": {"about": "The r²SCAN+rVV10 top is image 8, where the start is 0. HSE06 was run on each inner image whose r²SCAN+rVV10 energy over the start is positive and exceeds 80% of HSE06's at that top, and its highest counts as its top. Its own path wasn't relaxed.", "energy_by_image_meV_per_formula_unit": {"2": 14.7, "3": 22.6, "4": 16.7, "5": 1.4, "6": -8.8, "7": 1.9, "8": 17.6, "10": 15.7}}, "another_way": "In r²SCAN+rVV10 this band keeps an antipolar shift halfway, as the Pbcn structure does. A second band to the same state, begun by the tetragonal structure, has a barrier of 49.1 meV per formula unit. So this route's other values aren't for the lowest way to that state. It's also under the other routes' barriers to reversal.", "polarisation_uC_per_cm2": {"r²SCAN+rVV10": 50.7, "r²SCAN": 46.1, "PBEsol": 51.7, "LDA": 56.5}, "steepest_slope_as_a_field_there_and_back_MV_per_cm": {"r²SCAN+rVV10": [11.9, 11.9], "r²SCAN": [8.5, 8.8], "PBEsol": [12.1, 12.1], "LDA": [16.8, 17.1]}, "reversed_state's_energy_meV_per_formula_unit": {"r²SCAN+rVV10": 0.7, "r²SCAN": 0.7, "PBEsol": 0.4, "LDA": 0.3}, "antipolar_shift_near_halfway_A": {"r²SCAN+rVV10": 0.38, "r²SCAN": 0.38, "PBEsol": 0.38, "LDA": 0.37}, "r²SCAN+rVV10": {"anions'_mean_travel_against_the_cations_A": 0.538, "effective_charge_of_an_anion_over_that_travel_e": -1.95, "images": {"charge_switched_uC_per_cm2": [0.0, 9.9, 20.7, 30.8, 39.4, 46.3, 50.5, 54.8, 61.8, 70.2, 80.1, 91.1, 101.4], "energy_meV_per_formula_unit": [0.0, 10.5, 35.4, 56.4, 63.0, 58.9, 56.1, 59.1, 63.4, 57.2, 36.7, 11.3, 0.7], "largest_force_left_eV_per_A": 0.05}}, "top": {"r²SCAN+rVV10": {"a_b_c_A": [5.529, 4.979, 5.116], "volume_per_cation_site_A3": 35.21, "by_element": {"Ti": {"coordination": 5.5, "bond_A": 1.959, "bader_charge_e": 2.38}, "Hf": {"coordination": 5.8, "bond_A": 2.08, "bader_charge_e": 2.73}, "Zr": {"coordination": 5.8, "bond_A": 2.098, "bader_charge_e": 2.7}, "O": {"coordination": 2.8, "bond_A": 2.073, "bader_charge_e": -1.34}}, "mean_anion_shifts_from_fluorite_A": {"tetragonal_along_a": 0.501, "polar_along_c": -0.066, "antipolar_along_c": 0.318}}, "gap_eV": {"r²SCAN+rVV10": 3.84, "HSE06": 5.14}}}, "across the cation planes": {"motion": "The threefold oxygens go on through a plane of cations, by the Pbcm structure. That moves charge the opposite way to the other two routes.", "barrier_meV_per_formula_unit": {"r²SCAN+rVV10": 130.4, "r²SCAN": 145.8, "PBEsol": 132.0, "LDA": 127.0, "HSE06": 162.5}, "polarisation_uC_per_cm2": {"r²SCAN+rVV10": 71.3, "r²SCAN": 74.9, "PBEsol": 70.7, "LDA": 68.1}, "steepest_slope_as_a_field_there_and_back_MV_per_cm": {"r²SCAN+rVV10": [13.8, 13.8], "r²SCAN": [14.4, 14.4], "PBEsol": [14.4, 14.4], "LDA": [15.2, 15.2]}, "reversed_state's_energy_meV_per_formula_unit": {"r²SCAN+rVV10": 1.5, "r²SCAN": 1.4, "PBEsol": 1.0, "LDA": 0.8}, "r²SCAN+rVV10": {"anions'_mean_travel_against_the_cations_A": 0.725, "effective_charge_of_an_anion_over_that_travel_e": -2.04, "images": {"charge_switched_uC_per_cm2": [0.0, 10.1, 21.9, 35.5, 52.2, 71.2, 89.7, 106.4, 120.4, 132.4, 142.6], "energy_meV_per_formula_unit": [0.0, 9.2, 37.2, 75.6, 112.7, 130.3, 114.1, 78.1, 38.9, 10.5, 1.5], "largest_force_left_eV_per_A": 0.03}}, "top": {"r²SCAN+rVV10": {"a_b_c_A": [5.251, 4.95, 4.973], "volume_per_cation_site_A3": 32.31, "by_element": {"Ti": {"coordination": 5.4, "bond_A": 1.976, "bader_charge_e": 2.34}, "Hf": {"coordination": 6.3, "bond_A": 2.115, "bader_charge_e": 2.72}, "Zr": {"coordination": 6.2, "bond_A": 2.126, "bader_charge_e": 2.68}, "O": {"coordination": 3.0, "bond_A": 2.091, "bader_charge_e": -1.33}}, "mean_anion_shifts_from_fluorite_A": {"tetragonal_along_a": 0.364, "polar_along_c": 0.621, "antipolar_along_c": 0.621}}, "gap_eV": {"r²SCAN+rVV10": 3.46, "HSE06": 4.67}}}}, "easiest_uniform_route": {"r²SCAN+rVV10": "with the layers changing roles", "r²SCAN": "with the layers changing roles", "note": "r²SCAN+rVV10 counts the second band with the layers changing roles. The other methods have only the first bands."}, "lowest_free_path_found": {"search": "PET-MAD relaxed 14 paths, towards 3 reversed states. The one that was kept, by its r²SCAN+rVV10 top, began as the route with the layers changing roles, taken as a moving front. It has 2 high summits in PET-MAD, of which r²SCAN+rVV10 refined 2. No path began from the second, lower band with the layers changing roles, which might have led to a lower one.", "barrier_meV_per_formula_unit": {"r²SCAN+rVV10": 32.3, "r²SCAN": 29.4, "PBEsol": 32.8, "LDA": 35.0, "HSE06": 25.7}, "r²SCAN+rVV10": {"barrier_eV_per_cell": 1.03, "barrier_over_the_lowest_uniform_one": 0.66, "rows_of_oxygen_at_the_top": {"under a fifth of the way": 6, "on their way": 8, "over four fifths of the way": 2}}, "top": {"r²SCAN+rVV10": {"a_b_c_A": [5.245, 5.036, 5.063], "volume_per_cation_site_A3": 33.43, "by_element": {"Ti": {"coordination": 4.9, "bond_A": 1.925, "bader_charge_e": 2.35}, "Hf": {"coordination": 6.1, "bond_A": 2.109, "bader_charge_e": 2.73}, "Zr": {"coordination": 6.5, "bond_A": 2.145, "bader_charge_e": 2.7}, "O": {"coordination": 3.1, "bond_A": 2.104, "bader_charge_e": -1.34}}, "mean_anion_shifts_from_fluorite_A": {"tetragonal_along_a": 0.336, "polar_along_c": 0.076, "antipolar_along_c": 0.112}}, "gap_eV": {"r²SCAN+rVV10": 3.75, "HSE06": 5.06}}}, "changes": {"from": "Hf0.5Zr0.5O2, stress-free", "the barrier to uniform reversal by the tetragonal structure, in meV per formula unit": {"r²SCAN+rVV10": -8.1, "r²SCAN": -9.6, "PBEsol": -4.5, "LDA": -3.9, "HSE06": -11.3, "methods_agree_on_the_sign": "yes"}, "the barrier to uniform reversal with the layers changing roles, in meV per formula unit": {"r²SCAN+rVV10": -35.1, "r²SCAN": -32.9, "PBEsol": -32.1, "LDA": -33.2, "HSE06": -30.8, "methods_agree_on_the_sign": "yes"}, "the barrier to uniform reversal across the cation planes, in meV per formula unit": {"r²SCAN+rVV10": -17.8, "r²SCAN": -16.0, "PBEsol": -20.4, "LDA": -21.3, "HSE06": -19.0, "methods_agree_on_the_sign": "yes"}, "the barrier on the lowest free path found, in meV per formula unit": {"methods_agree_on_the_sign": "yes", "note": "The two paths lead to different reversed states, by different routes, which the methods can rank differently."}, "the polarisation that reverses by the tetragonal structure, in μC/cm²": {"r²SCAN+rVV10": -2.1, "r²SCAN": -4.2, "PBEsol": -1.9, "LDA": 0.2, "methods_agree_on_the_sign": "too close to tell"}, "the polarisation that reverses across the cation planes, in μC/cm²": {"r²SCAN+rVV10": 4.0, "r²SCAN": 6.4, "PBEsol": 3.7, "LDA": 1.4, "methods_agree_on_the_sign": "yes"}}, "r²SCAN+rVV10_structure_at_the_top_by_the_tetragonal_structure": {"cell_A": [[10.484, 0.0, 0.0], [0.0, 10.098, 0.0], [0.0, 0.0, 10.108]], "fractional_positions": {"Ti": "0.9927 0.9991 0.0218; 0.2475 0.5122 0.2800; 0.4980 0.4998 0.5317", "Hf": "0.9945 0.0046 0.5219; 0.0083 0.2412 0.7803; 0.9900 0.5060 0.5269; 0.0074 0.7550 0.2678; 0.2408 0.2548 0.5295; 0.2369 0.7451 0.5192; 0.5091 0.2549 0.2889; 0.4991 0.2569 0.7756; 0.4955 0.5068 0.0307; 0.5075 0.7416 0.2797; 0.7536 0.0094 0.7735; 0.7381 0.2458 0.0212; 0.7510 0.2438 0.5238; 0.7339 0.7496 0.0261", "Zr": "0.0041 0.2428 0.2648; 0.9903 0.5028 0.0270; 0.0092 0.7512 0.7800; 0.2610 0.0135 0.2774; 0.2599 0.0034 0.7772; 0.2511 0.2595 0.0366; 0.2502 0.4987 0.7767; 0.2501 0.7487 0.0224; 0.4898 0.0101 0.0275; 0.4900 0.0056 0.5265; 0.5047 0.7449 0.7685; 0.7539 0.9960 0.2701; 0.7589 0.4977 0.2780; 0.7579 0.5066 0.7775; 0.7452 0.7495 0.5303", "O": "0.1504 0.1258 0.1514; 0.1040 0.1277 0.4003; 0.1464 0.1182 0.6497; 0.0934 0.1012 0.9019; 0.0902 0.3661 0.1300; 0.1720 0.3812 0.3831; 0.0866 0.3625 0.6314; 0.1581 0.3526 0.8809; 0.1537 0.6234 0.1575; 0.0923 0.6291 0.4020; 0.1472 0.6161 0.6480; 0.1033 0.6144 0.9028; 0.0807 0.8654 0.1091; 0.1610 0.8678 0.3690; 0.0836 0.8568 0.6179; 0.1711 0.8486 0.8621; 0.4003 0.1475 0.1553; 0.3549 0.1415 0.4062; 0.3968 0.1279 0.6573; 0.3473 0.1329 0.9066; 0.3355 0.4091 0.1510; 0.4204 0.3929 0.4048; 0.3425 0.3738 0.6512; 0.4038 0.3817 0.9017; 0.4049 0.6547 0.1298; 0.3384 0.6391 0.3749; 0.3991 0.6245 0.6290; 0.3531 0.6321 0.8855; 0.3276 0.9075 0.1179; 0.4145 0.8929 0.3717; 0.3359 0.8837 0.6247; 0.4168 0.8899 0.8763; 0.6484 0.1152 0.1404; 0.6032 0.1088 0.3915; 0.6459 0.1242 0.6433; 0.5978 0.1204 0.8907; 0.5868 0.3655 0.1383; 0.6682 0.3520 0.3797; 0.5855 0.3750 0.6337; 0.6546 0.3685 0.8855; 0.6474 0.6180 0.1538; 0.5898 0.6043 0.4064; 0.6478 0.6248 0.6541; 0.6006 0.6207 0.9012; 0.5839 0.8629 0.1268; 0.6651 0.8464 0.3694; 0.5875 0.8645 0.6228; 0.6666 0.8612 0.8718; 0.9017 0.1204 0.1327; 0.8528 0.1314 0.3873; 0.8990 0.1393 0.6384; 0.8464 0.1480 0.8837; 0.8394 0.3779 0.1278; 0.9198 0.3871 0.3754; 0.8320 0.3964 0.6203; 0.9132 0.3955 0.8704; 0.8999 0.6212 0.1642; 0.8439 0.6218 0.4132; 0.8980 0.6337 0.6594; 0.8528 0.6380 0.9103; 0.8408 0.8759 0.1329; 0.9101 0.8854 0.3823; 0.8386 0.8950 0.6317; 0.9169 0.9026 0.8828"}}, "notes_on_the_results": {"doubts": ["The free path's top lies at 1.23 eV a cell in PET-MAD and 1.04 in r²SCAN+rVV10, where an atom has moved 0.60 Å from the path. So the search is a poor guide here, and it wasn't tested that this saddle still joins the two states."]}, "run_times": ["tighter r²SCAN+rVV10 relaxations of the phases in our DFT code, 15 runs (96 atoms): 79 to 145 s each on 8 vCPUs (Intel Xeon).", "one route's r²SCAN+rVV10 relaxations and elastic bands in our DFT code, with starts and steps from PET-MAD, 3 runs (96 atoms): 760 to 1,715 s each on 4 vCPUs (AMD EPYC).", "a search for paths with PET-MAD, and its r²SCAN+rVV10 saddles in our DFT code (96 atoms): 1,253 s on 8 vCPUs (AMD EPYC).", "a search for paths with PET-MAD, and its r²SCAN+rVV10 saddles in our DFT code (96 atoms): 1,659 s on 16 vCPUs (AMD EPYC).", "r²SCAN+rVV10 single points in our DFT code, with a search for lower electronic states and Bader charges (96 atoms): 1,011 s on 8 vCPUs (AMD EPYC).", "the phases, bands and saddle relaxed again in r²SCAN, in our DFT code, with steps from PET-MAD (96 atoms): 2,515 s on 4 vCPUs (AMD EPYC).", "tighter r²SCAN relaxations of the phases in our DFT code (96 atoms): 308 s on 8 vCPUs (Intel Xeon).", "r²SCAN single points in our DFT code, with a search for lower electronic states (96 atoms): 538 s on 8 vCPUs (AMD EPYC).", "the phases, bands and saddle relaxed again in PBEsol, in our DFT code, with steps from PET-MAD (96 atoms): 1,584 s on 4 vCPUs (AMD EPYC).", "tighter PBEsol relaxations of the phases in our DFT code (96 atoms): 470 s on 8 vCPUs (Intel Xeon).", "PBEsol single points in our DFT code, with a search for lower electronic states (96 atoms): 126 s on 8 vCPUs (AMD EPYC).", "the phases, bands and saddle relaxed again in LDA, in our DFT code, with steps from PET-MAD (96 atoms): 2,006 s on 4 vCPUs (AMD EPYC).", "tighter LDA relaxations of the phases in our DFT code (96 atoms): 326 s on 8 vCPUs (Intel Xeon).", "LDA single points in our DFT code, with a search for lower electronic states (96 atoms): 104 s on 8 vCPUs (AMD EPYC).", "HSE06 single points in our DFT code, with a search for lower electronic states (96 atoms): 99 s on one H200.", "r²SCAN+rVV10 single points in our DFT code, with a search for lower electronic states and Berry phases (96 atoms): 1,676 s on 8 vCPUs (AMD EPYC).", "r²SCAN single points in our DFT code, with a search for lower electronic states and Berry phases (96 atoms): 1,408 s on 8 vCPUs (AMD EPYC).", "PBEsol single points in our DFT code, with a search for lower electronic states and Berry phases (96 atoms): 370 s on 8 vCPUs (AMD EPYC).", "LDA single points in our DFT code, with a search for lower electronic states and Berry phases (96 atoms): 304 s on 8 vCPUs (AMD EPYC).", "r²SCAN+rVV10 single points in our DFT code, with a search for lower electronic states, 2 runs (96 atoms): 194 to 235 s each on 8 vCPUs (AMD EPYC).", "one route's r²SCAN+rVV10 relaxations and elastic bands in our DFT code, with starts and steps from PET-MAD (96 atoms): 1,482 s on 8 vCPUs (Intel Xeon).", "r²SCAN+rVV10 single points in our DFT code, with a search for lower electronic states (96 atoms): 76 s on 16 vCPUs (AMD EPYC).", "HSE06 single points in our DFT code, with a search for lower electronic states (96 atoms): 86 s on one H100."]}